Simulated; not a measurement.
{"step": "Al(iPr-amd)(CH3)2* → Al(CH3)2* + iPr-amd*", "abbreviations": {"iPr-amd": "N,N'-diisopropylacetamidinate, C8H17N2"}, "face": "NiAl(100)", "about": "Part of a network of reactions for the thermal atomic layer deposition of NiAl on itself. The slab was cut from the crystal at rev-vdW-DF2's lattice (a = 2.881 Å), and is 8.6 Å thick, with its lowest 57% of atoms held and Al outermost. In rev-vdW-DF2 its surface energy is 26% above that of the lowest face that was tried, (110), at chemical potentials midway between those of the film's equilibria with its two neighbouring solids. In rev-vdW-DF2's tests of this slab with Cl, CO and an adatom, a finer k-mesh than the energies' moved an energy of adsorption by up to 0.02 eV (1.4%), a wider cell (where the site was the same) by 0.007 eV (0.4%), and more held layers by 0.03 eV (1.9%), where the percentages are of those energies' mean size.", "method": "Plane-wave PAW DFT in our DFT code. rev-vdW-DF2 made the structures and vibrations, from starts that learned potentials proposed, and r²SCAN+rVV10, optB88-vdW and RPBE are single points on those structures. optB88-vdW is close kin to rev-vdW-DF2, so their agreement shows little, and RPBE has no dispersion, so it binds large fragments too weakly. A star marks what is adsorbed. Each fragment is alone in its cell on a clean face, where a film that grows is crowded and rough. Energies are electronic, with no zero-point energy unless they say so. The slab is Al72Ni54, with its lowest 72 atoms held, in a cell of 1.49 nm² by 27.5 Å, with a dipole correction. Its k-mesh is 2×2 shifted for structures and 3×3 shifted for energies, which are extrapolated from a Gaussian smearing of 0.2 eV. Each energy had a search for lower electronic states. rev-vdW-DF2's also tested for a magnet, and the other methods have spin only where it found one. Wavenumbers are with the slab held still, so by the reduced mass the stretch of a bond to one of its atoms is too low, by up to about half where that atom is much the lighter. Reactants and products are each at their lowest found, and apart, from runs that aren't among those timed here. Free molecules and solids were relaxed in rev-vdW-DF2 too, in cells and meshes of their own, and each method has one cutoff for them and the slab. Atoms count as bonded within 1.22 times the sum of their covalent radii plus 0.1 Å, and hollows of different stacking aren't told apart.", "search": "The learned potential PET-MAD began 32 scans, and refined the lowest, which it also tried at 24 other places. Another learned potential climbed from 32 copies of the lowest tops. A second search began from a low pose of Al(iPr-amd)(CH3)2* that DFT had relaxed. DFT tried 5 of the lowest paths, and a lower one may exist. Moves between sites and conformers are taken to be faster than the step. One calculator jumped between all these structures, which is the likely cause of any warning on its trajectory's energy.", "known_errors": ["Against 15 barriers of small molecules on Ru, Rh, Ir and NiAl, derived from measurements (three are those of functionals that match molecular beams, one of them RPBE), the mean absolute error was 0.41 eV (46% of the mean size) in rev-vdW-DF2, 0.50 (55%) in r²SCAN+rVV10, 0.35 (39%) in optB88-vdW and 0.16 (18%) in RPBE. On average rev-vdW-DF2 put the 7 from the gas 0.56 eV (77%) too low, the 5 splittings on the surface 0.29 eV (31%) too low and the 3 recombinations 0.28 eV (22%) too high. In rev-vdW-DF2, 29 differences between them of over 0.2 eV (0.87 on average) were 58% off, and 86% had the right sign. So rev-vdW-DF2 missed our pass mark (0.2 eV and 25%, with differences under 50% off and 85% right in sign). RPBE met it. Trends between faces are barely tested. No measured case had a halogen, a precursor or a large ligand, or was on Mo or a silicide.", "In all 26 whole reactions that were checked against tabulated enthalpies (of metal halides, carbonyls and RuO₄), all four methods put the way from the gaseous precursor to the film too far uphill, by a mean 1.6 to 1.9 eV a molecule (47% to 57% of the mean size). Their spread doesn't show this error, and how it's shared among the steps is unknown.", "A random 162 steps were searched again on PET-MAD alone, about three times as hard and from another seed. In rev-vdW-DF2 its top was over 0.1 eV lower (about 14% of a typical barrier) in 24, and that much higher in 11. Only 10 of the lower ones were converged saddles that lead to the products, and those were at most 0.5 eV lower.", "As a test of the program alone, VASP made r²SCAN+rVV10 single points on the same structures for 1099 steps of smaller fragments without spin. Its barriers differed from our DFT code's by a mean 0.004 eV (0.6% of their mean size), and by at most 0.03."], "outcome": "The top is a saddle that was converged on DFT's forces, with a negative curvature along its mode. DFT relaxations from its two sides gave the structures before and after it. Those could stop at 0.05 eV/Å, so either may be a shelf and no true minimum.", "top_above_the_reactants_eV": {"rev-vdW-DF2": 0.61, "r²SCAN+rVV10": 0.69, "optB88-vdW": 0.59, "RPBE": 0.48, "range": "0.21 eV, 35% of their mean size (0.10 eV without RPBE)"}, "top_above_the_free_molecule_eV": {"rev-vdW-DF2": -1.64, "r²SCAN+rVV10": -1.83, "optB88-vdW": -1.75, "RPBE": 0.79, "range": "2.62 eV, 174% of their mean size (0.19 eV without RPBE)", "signs": "differ, but only by RPBE's"}, "reaction_energy_eV": {"rev-vdW-DF2": -0.44, "r²SCAN+rVV10": -0.4, "optB88-vdW": -0.41, "RPBE": -1.24, "range": "0.84 eV, 135% of their mean size (0.04 eV without RPBE)", "signs": "agree"}, "rates": {"about": "By transition-state theory, at kT/h over the highest in free energy of the top and the two sides, with no tunnelling, diffusion or count of equivalent paths. Where two fragments meet, a constant is per site, and is to be multiplied by both coverages. The adsorbate's atoms vibrate harmonically on a rigid slab, with imaginary modes and those under 50 cm⁻¹ raised to that, which understates the entropy of what is loosely bound.", "°C": [200, 300, 400], "forward": {"rev-vdW-DF2_zero_point_change_to_the_top_eV": -0.06, "rev-vdW-DF2_prefactor_over_the_top_at_300_°C_per_s": "2.2e+13", "log10_rate_constant_per_s": {"rev-vdW-DF2": [7.4, 8.5, 9.2], "r²SCAN+rVV10": [6.5, 7.8, 8.6], "optB88-vdW": [7.7, 8.7, 9.4], "RPBE": [8.8, 9.7, 10.3], "range": [2.3, 1.9, 1.7], "range_without_RPBE": [1.2, 0.9, 0.8]}}, "backward": {"rev-vdW-DF2_zero_point_change_to_the_top_eV": -0.07, "rev-vdW-DF2_prefactor_over_the_top_at_300_°C_per_s": "6.5e+10", "log10_rate_constant_per_s": {"rev-vdW-DF2": [0.3, 2.2, 3.4], "r²SCAN+rVV10": [-0.1, 1.8, 3.1], "optB88-vdW": [0.9, 2.6, 3.9], "RPBE": [-6.7, -3.7, -1.5], "range": [7.6, 6.3, 5.4], "range_without_RPBE": [1.0, 0.8, 0.8]}}, "from_the_gas": {"about": "Of an ideal gas that is trapped at every collision, and then either leaves or takes this step, on 15 sites a nm².", "collisions_per_site_and_s_at_10_Pa": [5700.0, 5200.0, 4800.0], "log10_chance_per_collision": {"rev-vdW-DF2": [0.0, 0.0, 0.0], "r²SCAN+rVV10": [0.0, 0.0, 0.0], "optB88-vdW": [0.0, 0.0, 0.0], "RPBE": [-16.7, -15.2, -14.2], "range": [16.7, 15.2, 14.2], "range_without_RPBE": [0.0, 0.0, 0.0]}}}, "in_rev-vdW-DF2": {"apart": {"Al(iPr-amd)(CH3)2*": "Al to 2 Al; C to 1 Al (×2); N to 2 Al; N to 1 Al", "Al(CH3)2*": "Al to 4 Al; C to 1 Al", "iPr-amd*": "N to 1 Al (×2)"}, "along_the_path": {"before": {"eV_against_the_top_on_the_structures_mesh": -0.61, "parting_Al1–N26_Å": 2.03, "bonded": "Al to 2 Al; C to 1 Al (×2); N to 2 Al; N to 1 Al"}, "top": {"eV_against_the_top_on_the_structures_mesh": 0.0, "parting_Al1–N26_Å": 3.3, "bonded": "Al to 2 Al; C to 1 Al (×2); N to 2 Al; N to 1 Al"}, "after": {"eV_against_the_top_on_the_structures_mesh": -0.5, "parting_Al1–N26_Å": 4.78, "bonded": "Al to 4 Al; C to 1 Al (×2); N to 2 Al; N to 1 Al"}}, "at_the_top": {"bonds_to_the_slab_Å": {"Al1–Al(s)": [2.49, 2.87], "C6–Al(s)": [2.24], "C14–Al(s)": [2.13], "N15–Al(s)": [1.98, 2.11], "N26–Al(s)": [1.91]}, "own_bonds_Å": {"Al1–C2": 1.98, "Al1–C6": 2.11, "C10–C14": 1.54, "C14–N15": 1.58, "N15–C16": 1.52, "C16–C18": 1.53, "C16–C22": 1.53, "C14–N26": 1.47, "N26–C27": 1.49, "C27–C29": 1.53, "C27–C33": 1.54}, "bader_charge_e": -3.04, "bader_charges_e": {"Al1": 0.96, "C2": -0.71, "C6": -0.94, "C10": 0.01, "C14": -0.03, "N15": -1.44, "C16": 0.31, "C18": -0.0, "C22": 0.0, "N26": -1.33, "C27": 0.34, "C29": 0.0, "C33": 0.02}, "work_function_eV": {"clean": 4.24, "with_it": 3.55}, "largest_move_of_a_slab_atom_Å": 0.25, "wavenumbers_cm-1": "89i 39i 69 82 89 98 108 125 134 147 152 164 175 176 186 213 215 216 231 249 259 263 265 282 303 313 355 379 407 413 427 445 483 498 551 591 594 610 619 644 662 689 799 816 849 887 896 906 912 921 943 1003 1042 1064 1087 1095 1113 1117 1142 1153 1171 1190 1290 1293 1321 1325 1330 1339 1349 1353 1357 1361 1373 1396 1401 1410 1411 1416 1424 1425 1431 1435 1437 1449 1460 2839 2873 2885 2898 2900 2900 2919 2928 2946 2948 2951 2969 2977 2980 2982 2985 2993 3003 3005 3012 3014 3023 3062", "structure_Å": "Al1 0.00 0.00 2.26; C2 0.24 0.50 4.15; H3 -0.68 0.36 4.74; H4 1.05 -0.06 4.64; H5 0.52 1.57 4.20; C6 -1.74 -1.20 2.27; H7 -1.28 -1.79 3.08; H8 -2.34 -0.39 2.72; H9 -2.50 -1.89 1.85; C10 3.29 -1.69 2.79; H11 2.62 -0.83 2.92; H12 3.47 -2.11 3.79; H13 4.25 -1.30 2.43; C14 2.68 -2.64 1.74; N15 3.61 -3.90 1.54; C16 4.15 -4.44 2.85; H17 3.52 -4.02 3.64; C18 4.04 -5.96 2.98; H19 4.79 -6.48 2.36; H20 3.04 -6.34 2.71; H21 4.23 -6.26 4.03; C22 5.59 -4.00 3.14; H23 5.87 -4.28 4.16; H24 6.30 -4.50 2.45; H25 5.72 -2.92 3.03; N26 1.27 -3.03 1.92; C27 0.93 -3.89 3.09; H28 1.67 -4.72 3.15; C29 -0.43 -4.58 2.93; H30 -1.24 -3.87 2.72; H31 -0.69 -5.13 3.84; H32 -0.40 -5.33 2.12; C33 0.93 -3.17 4.45; H34 0.73 -3.89 5.25; H35 0.14 -2.40 4.48; H36 1.88 -2.68 4.68; Al(s) -1.33 -1.28 0.06; Al(s) 0.77 0.69 -0.01; Al(s) 2.73 -1.46 -0.02; Al(s) 4.76 -3.41 0.00; Al(s) 2.81 -5.22 0.09; Al(s) 0.68 -3.33 0.13"}}, "notes": ["Whatever has over nine atoms other than H is in a wider cell than the rest. Each energy is taken against its own cell's clean slab.", "In RPBE the reactant lies above the free molecule at this structure, so that method's rates here mean little.", "No barrier was sought between the gas and its adsorbed state."], "run_times": ["a search for a fragment's poses with the learned potential PET-MAD (162 atoms): 2,439 s on 16 vCPUs (Intel Xeon).", "a search for a step's saddles with the learned potential PET-MAD, 2 runs (162 atoms): 2,651 to 2,898 s each on 16 vCPUs (AMD EPYC, Intel Xeon).", "rev-vdW-DF2 search for a saddle and its ends in our DFT code, with the learned potential PET-MAD choosing the steps, 3 runs (162 atoms): 737 to 3,254 s each on 16 vCPUs (AMD EPYC, Intel Xeon).", "rev-vdW-DF2 relaxation of a slab in our DFT code (126 atoms): 69 s on 16 vCPUs (Intel Xeon).", "rev-vdW-DF2 single point on a slab in our DFT code, with a search for lower electronic states, 3 runs (126 to 162 atoms): 41 to 818 s each on 16 vCPUs (AMD EPYC).", "r²SCAN+rVV10 single point on a slab in our DFT code, with a search for lower electronic states, 2 runs (126 to 162 atoms): 311 to 468 s each on 16 vCPUs (Intel Xeon).", "optB88-vdW single point on a slab in our DFT code, with a search for lower electronic states, 2 runs (126 to 162 atoms): 80 to 259 s each on 16 vCPUs (AMD EPYC, Intel Xeon).", "RPBE single point on a slab in our DFT code, with a search for lower electronic states, 2 runs (126 to 162 atoms): 106 to 196 s each on 16 vCPUs (Intel Xeon).", "searches for saddles and their ends with a learned potential, and not DFT (162 atoms): 33 s on one shared H100.", "rev-vdW-DF2 force constants of an adsorbate by finite differences in our DFT code, 6 runs (162 atoms): 941 to 1,375 s each on 16 vCPUs (AMD EPYC, Intel Xeon)."]}